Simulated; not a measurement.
{"formula": "C8H6F3N5O2", "space_group": "P-1", "property": "effective masses", "method": {"name": "r²SCAN+rVV10 without spin–orbit coupling or phonons, as the bare bands' conductivity masses, averaged over each edge's carriers at 300 K", "program": "The DFT code and BoltzTraP2 26.3.1"}, "notes": ["A carrier's mass is the harmonic mean over directions.", "The distance to the next band is the least at one k-point, among the states within 0.1 eV of the edge.", "Values are capped at 50 mₑ. A heavier mass is only rough, and the interpolation's noise can make it far too light.", "Coordinates of k are in the reciprocal axes of the conventional cell.", "The remaining notes are on the crystal's structure and ground state.", "In a crystal of molecules, the gap in r²SCAN+rVV10 was typically 35 to 45% narrower than by G₀W₀ in our tests."], "values": {"electron_mass_mₑ": 6.3, "electron_masses_by_direction_mₑ": {"along a": 2.1, "at 9° from b": "over 50", "at 8° from the normal to the ab plane": "over 50"}, "electron_density_of_states_mass_mₑ": 7.7, "effective_density_of_conduction_states_at_300_K_per_cm3": 5.3e+20, "conduction_bottom_at": "zone-boundary point k = (0, 0.5, −0.5)", "distance_to_the_next_conduction_band_eV": 0.11, "hole_mass_mₑ": 6.1, "hole_masses_by_direction_mₑ": {"at 5° from a": 2.5, "at 10° from b": 13, "at 10° from the normal to the ab plane": "over 50"}, "hole_density_of_states_mass_mₑ": 5.7, "effective_density_of_valence_states_at_300_K_per_cm3": 3.4e+20, "valence_top_at": "zone-boundary point k = (0.5, −0.5, 0)", "distance_to_the_next_valence_band_eV": 0.01}, "structure": {"cell": {"a": 4.588, "b": 9.172, "c": 11.75, "alpha": 92.4, "beta": 100.97, "gamma": 93.25}, "sites": [["C", "2i", 0.0133, 0.3325, 0.1576], ["C", "2i", 0.09, 0.1897, 0.3249], ["C", "2i", 0.1811, 0.3045, 0.2649], ["C", "2i", 0.2421, 0.7567, 0.8889], ["C", "2i", 0.3539, 0.6921, 0.4097], ["C", "2i", 0.3233, 0.8707, 0.8249], ["C", "2i", 0.4426, 0.8333, 0.3531], ["C", "2i", 0.4263, 0.7293, 0.9998], ["H", "2i", 0.079, 0.4238, 0.1101], ["H", "2i", 0.0306, 0.2261, 0.8013], ["H", "2i", 0.2019, 0.1608, 0.4099], ["H", "2i", 0.2269, 0.9787, 0.6716], ["H", "2i", 0.379, 0.3726, 0.3024], ["H", "2i", 0.5189, 0.9444, 0.8529], ["O", "2i", 0.2728, 0.8696, 0.2644], ["O", "2i", 0.3171, 0.1034, 0.5955], ["N", "2i", 0.1582, 0.8927, 0.7214], ["N", "2i", 0.2294, 0.2616, 0.8589], ["N", "2i", 0.3185, 0.1944, 0.955], ["N", "2i", 0.3668, 0.6207, 0.0678], ["N", "2i", 0.4118, 0.3719, 0.8428], ["F", "2i", 0.1203, 0.6153, 0.3446], ["F", "2i", 0.2814, 0.7254, 0.5136], ["F", "2i", 0.419, 0.3951, 0.5706]], "relaxed_in": "r²SCAN+rVV10", "starting_structure": "a measured one from the Crystallography Open Database"}, "ground_state": {"method": "r²SCAN+rVV10", "program": "dft", "energy_above_hull_meV_per_atom": 286, "magnetic_order": "none"}, "notes_on_the_results": {"notes": ["Electrons, whose edge lies at the zone-boundary point k = (0, 0.5, −0.5): 2.13 mₑ along a, 240 at 9° from b and 1200 at 8° from the normal to the ab plane, with a harmonic mean of 6.33. Their density-of-states mass, with all bands and valleys, is 7.66 mₑ. At the edge's own wavevector, the next band lies 0.16 eV higher. Among the states within 0.1 eV of the edge, that vertical distance falls to about 0.11 eV.", "Holes, whose edge lies at the zone-boundary point k = (0.5, −0.5, 0): 2.48 mₑ at 5° from a, 12.7 at 10° from b and 68 at 10° from the normal to the ab plane, with a harmonic mean of 6.05. Their density-of-states mass, with all bands and valleys, is 5.69 mₑ. At the edge's own wavevector, the next band lies 0.11 eV lower. Among the states within 0.1 eV of the edge, that vertical distance falls to about 0.01 eV.", "The remaining notes are on the crystal's structure and ground state.", "Its volume ends 10% smaller than in the measured structure from which it began. The calculation leaves out thermal and zero-point expansion."], "on_the_method": {"known_error": "We have no test on crystals of molecules or on bands as narrow as its electrons' and holes', whose masses depend strongly on the functional, and whose real carriers often hop as small polarons."}}, "run_times": {"this_property": ["r²SCAN+rVV10 single point with band energies, 5 runs (48 atoms, 20 k-points): from 11 s (bands at 7 k-points) to 52 s (bands at 320 k-points) on 16 vCPUs (AMD EPYC), summing to 2.5 min.", "BoltzTraP2, band interpolation and Boltzmann transport (48 atoms, 9 bands, 314 irreducible k-points): 5 s on 4 vCPUs (AMD EPYC).", "Together these used 40 vCPU-minutes."]}}